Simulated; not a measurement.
{"formula": "LaIrAl3", "space_group": "I4mm", "property": "optical response and colour of a metal", "method": {"name": "r²SCAN", "program": "dft", "known_error": "In our tests on 21 metals, its reflectance near 633 nm missed the measured one by 4 percentage points in the median, but by 19 to 28 in copper, TiN and AuAl₂, and in an earlier test by 38 in VN."}, "notes": ["The spectrum is that of independent particles, without local fields or spin–orbit coupling. The free electrons' damping isn't calculated, but taken as 0.1 eV. The transitions between bands are smeared by 0.1 eV, and their lifetimes, which would smooth peaks and dips, are left out.", "A reflectance is a flat surface's at normal incidence, and the colour is that of its mirror reflection in daylight. They and ε are means over polarisations. The film is free-standing and has that mean ε, and the sunlight is AM1.5G. The sphere is far smaller than the wavelength, and a value for a range is a mean over photon energy.", "r²SCAN misplaces the f levels of La, so the transitions from or to them are unreliable.", "The lowest plasmon is taken as the first energy at which ε₁ rises through zero with an ε₂ under 2, or under 5 if that zero is sharp. The strongest peak of energy loss can lie far higher. Over 8 eV ε₁ often grazes zero, so the plasmon can be many eV wide, and another zero could have counted. Its energy hasn't been tested against measurement."], "structure": {"cell": {"a": 4.321, "c": 10.842}, "sites": [["La", "2a", 0, 0, 0], ["Ir", "2a", 0, 0, 0.3661], ["Al", "2a", 0, 0, 0.592], ["Al", "4b", 0, 0.5, 0.2515]], "relaxed_in": "r²SCAN", "starting_structure": "a calculated one from the Open Quantum Materials Database"}, "values": {"unscreened_plasma_energy_of_free_electrons_eV": 4.65, "least_unscreened_plasma_energy_over_polarisations_eV": 3.66, "polarisation_of_plasmon_and_onset": "across c", "lowest_plasmon_eV": 14.64, "interband_onset_eV": null, "reflectance_percent": {"450 nm": 47, "550 nm": 56, "633 nm": 57, "650 nm": 57}, "permittivity_at_633_nm": {"ε1": -5.0, "ε2": 16}, "interband_ε2": {"0.5 eV": 69, "0.75 eV": 65, "1 eV": 40, "1.25 eV": 24, "1.5 eV": 22, "2 eV": 16, "3 eV": 11, "5 eV": 9.7}, "plasmonic_quality_−ε1/ε2_at_633_nm": 0.31, "colour_CIELAB": {"L*": 79, "a*": 0, "b*": 8, "C*": 8}, "sunlight_absorbed_by_an_opaque_piece_percent": 38, "daylight_through_a_10_nm_film_percent": 30, "width_of_hyperbolic_range_eV": 0.0, "absorption_of_a_small_sphere_in_water_um2_per_um3": {"400 to 700 nm": 21, "700 to 1350 nm": 5.3}, "mean_interband_ε2_from_800_to_2500_nm": 43}, "ground_state": {"method": "r²SCAN", "program": "dft", "energy_above_hull_meV_per_atom": 94, "magnetic_order": "none"}, "notes_on_the_results": {"notes": ["The free electrons' plasma energy is 4.65 eV (5.1 across c and 3.7 along c). The plasmon is given for light polarised across c, where the crystal conducts best. With the transitions between bands, the lowest plasmon lies at 14.64 eV, where that polarisation's ε₁ rises through zero and ε₂, with the free electrons' part, is 0.65.", "For light polarised across c, the ε₂ of the transitions between bands is already over 1 at 0.3 eV, the lowest energy that is looked at, so no onset is given. A clear window, in which it stays under 1 just above the plasmon, is looked for only where the plasmon lies under 5 eV.", "At 633 nm, depending on the polarisation, it reflects 59% across c and 53% along c, a contrast of 6 points.", "The absorption of a small sphere of it in water has no strong, clear peak between 0.5 and 5 eV, but rises to 52 μm² per μm³ by 5 eV. The sphere's plasmon needs ε₁ near −3.5 and a small ε₂.", "From 3.76 eV to 4.76 eV, ε₁ is negative for one polarisation and positive for another, and that is the widest of several such stretches. But to count as hyperbolic it has to be larger in size than ε₂ in both, and no such range is 0.05 eV wide. Within that stretch it comes nearest at 4.30 eV, where ε is −1.7 + 8.8i across c and 1.9 + 9.8i along c."]}, "run_times": {"this_property": ["r²SCAN single point with independent-particle optics (5 atoms, 576 k-points, 67 bands, k·p interpolation between the k-points): 47 s on 4 vCPUs (AMD EPYC)."]}}